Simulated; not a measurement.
{"formula": "SrPd2F6", "space_group": "C2/m", "property": "orbital make-up of the electronic states", "method": {"name": "r²SCAN+rVV10, with Löwdin's projections of the states", "program": "our DFT code", "known_error": "In our tests on 61 crystals, our DFT code and VASP agreed within 0.05 eV on a centre and 1 point on a share nine times in ten, but another choice of orbitals often changes a share by 10 to 60% of itself, and typically moves a centre by 0.1 eV, or by 0.3 for an early metal's d and 0.7 for a metal's p."}, "notes": ["Our DFT code projects the states on free atoms' orbitals, made orthogonal by Löwdin's method, and our own script averages over energy, so counts and shares are approximate.", "A shell's centre is the mean energy of the middle 80% of its filled states, over all its element's atoms, and its marks are the means around their 10% and 90% points. Its count includes its share of the bonds, so a formally empty shell has one too.", "What a shell has below the lowest energy that is counted, as in the 2s bands of N, O and F, is left out, so its count can be short.", "Energies are from the valence-band top, and states are counted down to −12 eV. A shell may have gaps between its marks, so its centre is a mean and needn't be a level. Weight in a distant band can pull a mark far out, and the centre too.", "The shares of the highest filled and the lowest empty state are means over any states that are degenerate with them. Those within 0.3 eV can differ, since a flatter band nearby can outweigh that state.", "The rest of the states lies in shells that aren't named, such as most elements' outer s, or in no orbital, as between the atoms. Most metals' empty p shells aren't projected on, so their neighbours' counts and shares take in part of that weight.", "The empty d shell of Sr is projected on for the shares, and not for the counts.", "The d shell of Sr is wide enough to take in part of the neighbours' states, so its weight in the filled states can be too high."], "caution": "The crystal's structure or ground state is in some doubt; see the notes after the results.", "values": {"filled_shells": {"Pd 4d": {"electrons_per_atom": 8.4, "centre_eV": -1.35, "lower_mark_eV": -5.5, "upper_mark_eV": -0.1}, "F 2p": {"electrons_per_atom": 5.6, "centre_eV": -4.21, "lower_mark_eV": -6.0, "upper_mark_eV": -2.1}}, "shares_within_0.3_eV_of_the_valence_band_top_percent": {"Pd 4d": 80, "F 2p": 14, "the rest": 6}, "shares_within_0.3_eV_of_the_conduction_band_bottom_percent": {"Pd 4d": 66, "F 2p": 18, "Sr 4d": 2, "the rest": 14}, "shares_of_the_highest_filled_state_percent": {"Pd 4d": 77, "F 2p": 17, "the rest": 5}, "shares_of_the_lowest_empty_state_percent": {"Pd 4d": 69, "F 2p": 14, "Sr 4d": 3, "the rest": 14}}, "structure": {"cell": {"a": 12.761, "b": 4.03, "c": 5.48, "beta": 94.3}, "sites": [["Sr", "2a", 0, 0, 0], ["Pd", "4i", 0.2814, 0, 0.738], ["F", "4i", 0.1292, 0, 0.7015], ["F", "4i", 0.2056, 0, 0.216], ["F", "4i", 0.4358, 0, 0.781]], "relaxed_in": "r²SCAN+rVV10", "starting_structure": "a calculated one from the Alexandria database"}, "ground_state": {"method": "r²SCAN+rVV10", "program": "our DFT code", "energy_above_hull_meV_per_atom": 137, "magnetic_order": "none"}, "notes_on_the_results": {"notes": ["The remaining notes are on the crystal's structure and ground state.", "In our tests on compounds of Rh, Ir, Pd, Pt or Au with oxygen or a halogen, so narrow a gap in r²SCAN+rVV10 was typically 45 to 65% narrower than HSE06's, which may itself be too wide."]}, "run_times": {"this_property": ["Our DFT code, r²SCAN+rVV10 single point with density of states, 2 runs (9 atoms, 384 k-points, 2,250-point k-mesh for the density of states): 23 to 24 s each on 16 vCPUs (AMD EPYC).", "Of these, the runs added for the analysis of the shells (methods run: r²SCAN+rVV10) used 6.4 vCPU-minutes.", "Of these, the runs added for the analysis of the band edges (methods run: r²SCAN+rVV10) used 6.1 vCPU-minutes.", "A calculation may also rest on runs that weren't added for it."]}}